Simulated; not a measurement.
{"material": "amorphous SiO₂/largely crystalline HfO₂ with an oxide layer of 75% Tl and 25% Al", "family": "dipole layers between amorphous silica and largely crystalline hafnia", "design": {"dopant": "Al", "codopant": "Tl", "share": 75}, "added_cations_1e14_per_cm2": {"Al": 1.81, "Tl": 5.44}, "method": "Learned potentials made this structure. NEP89 quenched the two films, and PET-MAD relaxed them, and then, with every mass set to 25 u, melted the middle of the stack at 5000 K, held it at 3200 K for 4.5 ps, cooled it to 1400 K in 9 ps and then to 100 K, and relaxed it. r²SCAN at 500 eV (PAW, Γ point, dipole correction) then relaxed it for up to 12 steps, towards 0.12 eV/Å. Atoms tagged 0 stayed where the potentials put them, and those tagged 2 moved as one body. The undoped stacks' and crystalline oxides' values were calculated beforehand in the DFT code, with the same PAW files. A threshold shift is the vacuum step of a blank, which is the same stack with a layer of HfO₂, less this stack's.", "check_against_measurements": "This method missed its check: for six elements, differences between mean shifts were 0.32 V off, where 0.25 was allowed and predicting no change gives 0.44. That supports a large change's direction, and not its size. The other quantities are unchecked. Measured with Al alone, in other stacks: +40 mV for each 10¹⁴/cm² (Suarez-Segovia et al., IEEE Electron Device Letters), and +0.12 V for 0.56 nm of its oxide (Zheng et al., IEEE Transactions on Electron Devices, 2022). No measured shift was compared for Tl.", "limits": "There is no silicon channel, gate metal or fixed charge, and the layer was put at the interface by hand. The potentials have no explicit long-range electrostatics. PET-MAD's energies favour large dipoles more than r²SCAN's do, so it probably exaggerates differences between layers. The slab's free faces can set its gap. The melt's height is fixed by an assumed volume for each oxide, which the added thickness mostly repeats.", "note": "This is one small glass. Its step scatters from glass to glass by 0.6 to 1.2 V, depending on the layer, so only the mean of many is a prediction. A state's shares are as the DFT code divides it among the atoms, and another division would give other shares.", "zero_of_the_shifts": "The blank only adds HfO₂ to HfO₂, which should shift nothing, yet its vacuum step lies 0.26 ± 0.05 V from that of the stack with no layer, for an unknown cause. So the zero of these shifts is unsure by about that much, and those from the blank were mostly more negative than the measured ones.", "threshold_shift_of_all_cells_V": {"mean": -1.077, "standard_error": 0.091, "cells": 123, "mean_from_the_stack_with_no_layer": -0.815}, "r2SCAN": {"vacuum_step_hafnia_less_silica_eV": -0.079, "slab_gap_eV": 3.399, "highest_filled_state_shares": {"Si": 0.0, "O": 0.81, "Hf": 0.04, "Al": 0.0, "Tl": 0.14}, "lowest_empty_state_shares": {"Si": 0.01, "O": 0.36, "Hf": 0.05, "Al": 0.0, "Tl": 0.58}, "threshold_shift_V": -1.317, "largest_force_left_eV_per_angstrom": 0.074, "dopants": {"Al": {"effective_coordination_number": 4.44, "oxygen_bond_angstrom": 1.81, "share_of_its_oxygens_on_Si": 0.33, "share_of_its_oxygens_on_Hf": 0.67}, "Tl": {"effective_coordination_number": 3.7, "oxygen_bond_angstrom": 2.654, "share_of_its_oxygens_on_Si": 0.45, "share_of_its_oxygens_on_Hf": 0.64}}, "Si_O_Si_bridges": 45, "oxygens_on_one_Si": 6, "O_O_bonds": 0}, "structure_from_the_learned_potentials": {"cell_angstrom": [10.5, 10.5, 29.0], "elements": "Si O O Si O O O O O O O O O O Si O O O O Si O Si O Si O O O Si O O Si O Si Si O O O O O Si O O Si Si Si Si Si O O O O O O Si Si O O O Si Si Si Si O O O O O O Si Si O O O O Hf O O Hf Hf O O Hf O O O O O Hf Hf O O Hf Hf O O Hf O O O O O Hf O O O Hf Hf Hf O O Hf O O O Hf O O O O O O O O Hf O Hf Hf Hf Hf O O O O O O O O Hf Hf Hf Hf O O O O Al O Tl Tl O O Tl Tl O Tl Tl O Al", "tags": "10011111001101001000000010101101100110010001010000011001001111001111100122122122222111111222112121112121222112121222112211221121211122121222111111111111111111", "positions_angstrom": [[5.27, 5.086, 9.914], [6.033, 1.217, 6.34], [3.886, 8.082, 8.656], [4.128, 6.904, 12.068], [2.477, 10.461, 11.362], [0.122, 6.357, 11.863], [0.221, 0.103, 9.63], [6.613, 4.26, 10.47], [4.447, 2.524, 8.066], [1.002, 2.716, 5.303], [3.866, 4.374, 10.252], [7.88, 2.052, 11.396], [8.086, 0.843, 8.025], [1.47, 7.748, 9.774], [3.244, 1.565, 8.596], [6.092, 9.52, 7.872], [1.362, 3.91, 11.426], [9.304, 9.105, 8.074], [6.905, 5.936, 6.068], [1.547, 9.244, 5.906], [5.449, 5.414, 8.319], [9.769, 4.477, 8.535], [0.288, 3.91, 7.435], [2.596, 6.413, 6.03], [7.769, 10.329, 12.887], [10.462, 9.365, 5.627], [8.345, 10.185, 10.385], [6.982, 0.121, 7.042], [4.658, 6.27, 13.462], [5.165, 6.461, 10.86], [2.14, 1.703, 5.918], [9.103, 4.327, 11.618], [5.665, 6.902, 14.627], [4.805, 9.402, 8.843], [7.857, 9.764, 5.974], [8.843, 3.336, 9.256], [3.971, 8.481, 12.293], [8.753, 5.523, 7.845], [1.642, 5.239, 5.432], [2.892, 3.331, 11.104], [5.622, 3.816, 6.167], [9.032, 7.354, 6.011], [8.516, 5.862, 6.281], [8.561, 0.599, 11.742], [4.952, 2.414, 6.516], [0.824, 10.333, 11.177], [9.152, 8.893, 6.439], [4.192, 6.049, 6.01], [2.104, 0.169, 5.366], [2.278, 7.878, 5.324], [9.487, 4.816, 5.42], [2.724, 2.115, 10.01], [0.647, 8.825, 11.854], [5.515, 5.344, 6.683], [2.284, 7.912, 8.407], [5.043, 9.757, 10.415], [2.138, 6.531, 7.585], [2.01, 1.713, 7.554], [9.162, 10.417, 8.994], [1.257, 7.406, 11.339], [0.095, 4.86, 11.209], [8.05, 3.491, 10.672], [3.814, 0.082, 8.434], [1.738, 9.137, 7.51], [0.111, 5.242, 9.642], [10.195, 0.705, 12.023], [4.964, 6.799, 16.069], [4.886, 0.271, 12.837], [4.042, 9.985, 11.714], [0.465, 4.179, 5.845], [3.65, 2.209, 5.568], [6.996, 5.948, 14.631], [7.28, 10.131, 23.631], [2.032, 3.12, 23.648], [7.728, 8.46, 19.584], [2.033, 10.124, 23.636], [4.476, 6.617, 23.697], [2.356, 8.337, 19.551], [5.905, 3.12, 22.157], [9.72, 3.124, 23.694], [7.28, 3.127, 23.624], [0.66, 10.125, 22.164], [9.722, 6.627, 23.688], [6.551, 0.395, 15.274], [1.321, 8.052, 17.823], [8.587, 3.27, 19.216], [3.428, 10.154, 19.864], [4.904, 3.023, 18.271], [7.594, 4.935, 19.645], [2.032, 6.627, 23.647], [4.476, 3.114, 23.692], [0.662, 3.126, 22.173], [2.312, 4.804, 19.542], [3.419, 3.065, 19.67], [10.045, 4.874, 21.879], [4.937, 10.131, 18.529], [2.068, 8.372, 21.684], [0.964, 0.758, 17.946], [9.364, 8.656, 18.218], [3.988, 4.838, 17.927], [7.317, 8.374, 21.679], [10.371, 6.714, 18.256], [10.043, 8.376, 21.873], [0.939, 6.663, 20.058], [2.072, 4.877, 21.691], [8.575, 8.375, 23.261], [3.324, 1.367, 23.27], [7.721, 1.496, 19.589], [6.127, 3.271, 16.527], [7.318, 4.882, 21.675], [2.168, 1.365, 19.529], [4.475, 10.117, 23.695], [8.585, 3.168, 15.675], [9.721, 10.125, 23.687], [8.571, 1.375, 23.258], [7.315, 1.375, 21.673], [0.864, 10.015, 20.031], [3.881, 8.496, 18.005], [10.044, 1.378, 21.874], [4.789, 1.368, 21.873], [6.203, 10.101, 20.08], [6.172, 6.668, 20.019], [4.794, 4.871, 21.882], [3.324, 8.367, 23.27], [8.742, 10.295, 19.959], [5.02, 6.735, 18.237], [8.572, 4.874, 23.262], [7.435, 1.688, 16.406], [5.906, 10.12, 22.162], [8.761, 6.57, 19.583], [6.125, 3.2, 19.938], [1.13, 5.1, 17.959], [2.068, 1.379, 21.685], [4.792, 8.368, 21.879], [9.172, 5.966, 16.749], [7.282, 6.626, 23.641], [0.994, 3.066, 20.044], [0.663, 6.625, 22.17], [5.911, 6.621, 22.167], [3.327, 4.868, 23.275], [7.624, 4.852, 16.163], [6.137, 8.367, 14.106], [3.509, 2.93, 12.482], [3.468, 6.602, 19.645], [6.303, 1.286, 18.126], [10.068, 10.293, 18.686], [8.804, 0.912, 17.702], [0.458, 2.882, 16.605], [2.025, 9.778, 16.2], [6.679, 5.363, 17.902], [3.789, 1.303, 17.917], [2.648, 5.506, 15.799], [7.946, 7.554, 11.889], [6.43, 8.498, 18.05], [8.445, 8.556, 15.883], [5.552, 2.966, 13.387], [2.567, 6.554, 11.811], [6.247, 10.095, 13.766]]}, "structure_after_r2SCAN": {"cell_angstrom": [10.5, 10.5, 29.0], "elements": "Si O O Si O O O O O O O O O O Si O O O O Si O Si O Si O O O Si O O Si O Si Si O O O O O Si O O Si Si Si Si Si O O O O O O Si Si O O O Si Si Si Si O O O O O O Si Si O O O O Hf O O Hf Hf O O Hf O O O O O Hf Hf O O Hf Hf O O Hf O O O O O Hf O O O Hf Hf Hf O O Hf O O O Hf O O O O O O O O Hf O Hf Hf Hf Hf O O O O O O O O Hf Hf Hf Hf O O O O Al O Tl Tl O O Tl Tl O Tl Tl O Al", "tags": "10011111001101001000000010101101100110010001010000011001001111001111100122122122222111111222112121112121222112121222112211221121211122121222111111111111111111", "positions_angstrom": [[5.271, 5.103, 9.92], [6.033, 1.217, 6.34], [3.886, 8.082, 8.656], [4.148, 6.955, 12.055], [2.472, 10.494, 11.336], [0.158, 6.358, 11.88], [0.221, 0.12, 9.612], [6.613, 4.269, 10.458], [4.447, 2.524, 8.066], [1.002, 2.716, 5.303], [3.867, 4.39, 10.237], [7.884, 2.071, 11.386], [8.086, 0.843, 8.025], [1.469, 7.756, 9.769], [3.244, 1.565, 8.596], [6.092, 9.52, 7.872], [1.346, 3.9, 11.391], [9.304, 9.105, 8.074], [6.905, 5.936, 6.068], [1.547, 9.244, 5.906], [5.449, 5.414, 8.319], [9.769, 4.477, 8.535], [0.288, 3.91, 7.435], [2.596, 6.413, 6.03], [7.777, 10.37, 12.876], [10.462, 9.365, 5.627], [8.35, 10.203, 10.376], [6.982, 0.121, 7.042], [4.699, 6.371, 13.458], [5.174, 6.48, 10.851], [2.14, 1.703, 5.918], [9.101, 4.348, 11.616], [5.69, 7.066, 14.602], [4.805, 9.402, 8.843], [7.857, 9.764, 5.974], [8.85, 3.339, 9.258], [3.947, 8.529, 12.257], [8.753, 5.523, 7.845], [1.642, 5.239, 5.432], [2.891, 3.355, 11.095], [5.622, 3.816, 6.167], [9.032, 7.354, 6.011], [8.516, 5.862, 6.281], [8.566, 0.619, 11.726], [4.952, 2.414, 6.516], [0.827, 10.346, 11.16], [9.152, 8.893, 6.439], [4.192, 6.049, 6.01], [2.104, 0.169, 5.366], [2.278, 7.878, 5.324], [9.487, 4.816, 5.42], [2.736, 2.132, 10.002], [0.664, 8.837, 11.839], [5.515, 5.344, 6.683], [2.284, 7.912, 8.407], [5.052, 9.781, 10.401], [2.138, 6.531, 7.585], [2.01, 1.713, 7.554], [9.162, 10.42, 8.993], [1.278, 7.413, 11.339], [0.095, 4.876, 11.207], [8.051, 3.509, 10.672], [3.814, 0.082, 8.434], [1.738, 9.137, 7.51], [0.095, 5.264, 9.638], [10.202, 0.719, 12.005], [5.036, 6.991, 16.054], [4.879, 0.356, 12.79], [4.045, 10.033, 11.695], [0.465, 4.179, 5.845], [3.65, 2.209, 5.568], [7.058, 6.158, 14.555], [7.387, 10.421, 23.576], [2.139, 3.41, 23.594], [7.83, 8.742, 19.545], [2.139, 10.414, 23.582], [4.582, 6.907, 23.643], [2.445, 8.624, 19.494], [6.011, 3.41, 22.102], [9.826, 3.414, 23.64], [7.386, 3.417, 23.57], [0.766, 10.415, 22.11], [9.828, 6.917, 23.634], [6.554, 0.678, 15.181], [1.42, 8.313, 17.749], [8.688, 3.55, 19.136], [3.532, 10.441, 19.814], [4.99, 3.314, 18.234], [7.694, 5.204, 19.6], [2.139, 6.917, 23.592], [4.582, 3.405, 23.638], [0.768, 3.416, 22.119], [2.411, 5.078, 19.494], [3.534, 3.343, 19.642], [10.151, 5.165, 21.824], [5.024, 10.42, 18.488], [2.175, 8.662, 21.63], [1.041, 1.055, 17.899], [9.469, 8.939, 18.189], [4.04, 5.114, 17.891], [7.423, 8.664, 21.625], [10.46, 6.991, 18.216], [10.15, 8.666, 21.818], [1.035, 6.958, 19.998], [2.178, 5.167, 21.637], [8.681, 8.665, 23.207], [3.431, 1.657, 23.215], [7.812, 1.774, 19.534], [6.181, 3.526, 16.441], [7.425, 5.172, 21.621], [2.264, 1.655, 19.473], [4.582, 10.407, 23.64], [8.64, 3.42, 15.637], [9.828, 10.415, 23.633], [8.678, 1.665, 23.204], [7.422, 1.666, 21.618], [0.966, 10.293, 19.966], [3.986, 8.774, 17.961], [10.15, 1.668, 21.82], [4.895, 1.658, 21.819], [6.312, 10.385, 20.012], [6.276, 6.957, 19.96], [4.9, 5.161, 21.828], [3.431, 8.657, 23.216], [8.849, 10.591, 19.913], [5.102, 6.997, 18.214], [8.678, 5.165, 23.207], [7.482, 1.93, 16.343], [6.012, 10.411, 22.108], [8.852, 6.843, 19.527], [6.233, 3.487, 19.888], [1.204, 5.375, 17.92], [2.175, 1.67, 21.63], [4.898, 8.659, 21.825], [9.214, 6.233, 16.722], [7.388, 6.916, 23.586], [1.101, 3.354, 19.971], [0.769, 6.916, 22.116], [6.017, 6.911, 22.113], [3.434, 5.158, 23.22], [7.689, 5.098, 16.127], [6.092, 8.538, 14.069], [3.499, 2.976, 12.48], [3.566, 6.888, 19.607], [6.379, 1.581, 18.075], [10.159, 10.585, 18.632], [8.87, 1.168, 17.622], [0.517, 3.161, 16.573], [2.195, 10.095, 16.177], [6.739, 5.586, 17.864], [3.868, 1.593, 17.865], [2.58, 5.908, 15.826], [8.003, 7.561, 12.188], [6.555, 8.766, 17.984], [8.432, 8.802, 15.966], [5.544, 3.14, 13.412], [2.597, 6.566, 11.787], [6.245, 10.253, 13.751]]}, "run_times": ["melt and quench of 2 cells with the learned potential PET-MAD, 64 runs (158 atoms): 2,006 to 5,754 s each on 4 vCPUs (AMD EPYC, Intel Xeon).", "r²SCAN relaxation, 123 runs (158 atoms): 98 to 1,261 s each on 16 vCPUs (AMD EPYC, Intel Xeon).", "HSE06 single point, 4 runs (158 atoms): 378 to 661 s each on 16 vCPUs (AMD EPYC, Intel Xeon)."]}